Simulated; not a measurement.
{"formula": "In2Se2S", "space_group": "C2/m", "property": "Seebeck coefficient against doping and temperature", "of": {"carriers": "holes"}, "method": {"name": "Boltzmann equation at a constant relaxation time, on r²SCAN's bands with spin–orbit coupling and without rVV10", "program": "The DFT code and BoltzTraP2 26.3.1", "known_error": "In our only tests with gaps over 1 eV in r²SCAN, on three oxides and TiCoSb, whose gaps reach 2.2 eV, it fell short of all 14 measured coefficients, typically by a third. Our checks add no k-points between the lines that a note describes, so a value can occasionally be off by several times what they show, above all where many bands cross near an edge, as in a supercell."}, "notes": ["Each mass is that of one parabolic band with as many holes and the same conductivity or Seebeck coefficient.", "The values without an axis are for grains of all orientations side by side. In so low a symmetry the axes are the conductivity's principal ones, which are found anew at each doping and temperature.", "While one sign of carrier conducts, the coefficient depends on how the relaxation time changes with energy, and not on its length. The second set of values has scattering in proportion to the density of states, which in doped crystals missed measurements by more, nearly always falling short, and sometimes had the wrong sign.", "The highest power factor is sought among the dopings of 10¹⁷ to 10²¹ per cm³ that give the coefficient the carriers' own sign, and leave the Fermi level within 0.5 eV of the gap.", "Doping only moves the Fermi level in the static crystal's bands, which is crude at 10²¹ per cm³. Phonon drag and polarons are left out, and whether the crystal can be so doped or so heated isn't calculated.", "The remaining notes are on the crystal's structure and ground state.", "The gap in r²SCAN+rVV10 is typically 20 to 30% too narrow, by our tests."], "caution": "The crystal's structure or ground state is in some doubt; see the notes after the results.", "structure": {"cell": {"a": 20.118, "b": 3.967, "c": 6.797, "beta": 88.14}, "sites": [["In", "4i", 0.1189, 0, 0.4444], ["In", "4i", 0.3357, 0, -0.0011], ["Se", "4i", 0.1009, 0, 0.8141], ["Se", "4i", 0.4396, 0, 0.7226], ["S", "4i", 0.2209, 0, 0.2099]], "relaxed_in": "r²SCAN+rVV10", "starting_structure": "a calculated one from the Alexandria database"}, "values": {"net_doping_per_cm3": [1e+18, 1e+19, 1e+20, 1e+21], "seebeck_coefficient_microvolt_per_K": {"300 K": [658, 460, 265, 84], "600 K": [726, 528, 330, 137], "900 K": [766, 568, 370, 176]}, "seebeck_coefficient_with_scattering_by_density_of_states_microvolt_per_K": {"300 K": [604, 407, 217, 64], "600 K": [689, 490, 294, 105], "900 K": [715, 533, 335, 141]}, "seebeck_coefficient_by_axis_microvolt_per_K": {"best conducting": {"300 K": [654, 456, 261, 78], "600 K": [720, 522, 324, 130], "900 K": [760, 562, 364, 170]}, "second": {"300 K": [673, 474, 279, 94], "600 K": [738, 540, 342, 147], "900 K": [778, 580, 382, 187]}, "third": {"300 K": [650, 452, 258, 85], "600 K": [726, 528, 331, 141], "900 K": [768, 570, 372, 178]}}, "conductivity_over_relaxation_time_1e18_per_ohm_m_s": {"300 K": [0.031, 0.31, 3.0, 26], "600 K": [0.024, 0.24, 2.4, 20], "900 K": [0.019, 0.19, 1.9, 17]}, "conductivity_over_relaxation_time_by_axis_1e18_per_ohm_m_s": {"best conducting": {"300 K": [0.056, 0.56, 5.5, 44], "600 K": [0.042, 0.42, 4.1, 34], "900 K": [0.032, 0.32, 3.2, 27]}, "second": {"300 K": [0.023, 0.23, 2.3, 22], "600 K": [0.02, 0.2, 2.0, 18], "900 K": [0.017, 0.17, 1.7, 15]}, "third": {"300 K": [0.013, 0.13, 1.3, 10], "600 K": [0.0099, 0.099, 0.98, 8.4], "900 K": [0.0079, 0.079, 0.78, 6.9]}}, "undoped_seebeck_coefficient_microvolt_per_K": {"900 K": -518}, "undoped_seebeck_coefficient_with_scattering_by_density_of_states_microvolt_per_K": {"900 K": -832}, "undoped_seebeck_coefficient_by_axis_microvolt_per_K": {"best conducting": {"900 K": -715}, "second": {"900 K": -198}, "third": {"900 K": -552}}, "undoped_conductivity_over_relaxation_time_1e18_per_ohm_m_s": {"900 K": 0.00054}, "undoped_conductivity_over_relaxation_time_by_axis_1e18_per_ohm_m_s": {"best conducting": {"900 K": 0.00074}, "second": {"900 K": 0.0005}, "third": {"900 K": 0.00038}}, "undoped_carriers_of_each_sign_per_cm3": {"900 K": 6100000000000000.0}, "fermi_level_below_the_valence_band_top_eV": {"300 K": [-0.13, -0.07, -0.01, 0.08], "600 K": [-0.33, -0.21, -0.09, 0.06], "900 K": [-0.54, -0.36, -0.18, 0.02]}, "conductivity_mass_in_electron_masses": {"300 K": [0.91, 0.91, 0.93, 1.1], "600 K": [1.2, 1.2, 1.2, 1.4], "900 K": [1.5, 1.5, 1.5, 1.7]}, "seebeck_mass_in_electron_masses": {"300 K": [3.6, 3.6, 3.6, 2.9], "600 K": [3.0, 3.0, 3.0, 2.7], "900 K": [2.8, 2.8, 2.8, 2.6]}, "highest_power_factor_over_relaxation_time_1e10_W_per_m_K2_s": {"300 K": 27, "600 K": 41, "900 K": 52}, "doping_at_that_power_factor_per_cm3": {"300 K": 3e+20, "600 K": 6e+20, "900 K": 9e+20}, "seebeck_coefficient_at_that_power_factor_microvolt_per_K": {"300 K": 166, "600 K": 184, "900 K": 186}, "gap_of_these_bands_eV": 1.58}, "ground_state": {"method": "r²SCAN+rVV10", "program": "dft", "energy_above_hull_meV_per_atom": 45, "magnetic_order": "none"}, "notes_on_the_results": {"notes": ["The bands have a gap of 1.58 eV, against a gap of 1.59 eV without spin–orbit coupling.", "Within 0.3 eV of their top, the valence bands have maxima at a point near k = (0.52, 0.19, −0.17) (4 valleys), at the zone-boundary point k = (1, 0, 0) (one valley, 0.03 eV lower), at Γ (one valley, 0.15 eV lower), at a point near k = (0.99, 0.34, 0) (2 valleys, 0.20 eV lower) and further off at other points. Here k is in the reciprocal axes of the conventional cell. Valleys with a barrier of under 15 meV between them count as one. Where two bands cross, the interpolation can make the crossing look like a valley.", "The sums count the calculated bands' states within 1.2 eV of the band edges, with BoltzTraP2's limit on the Fermi function's argument (fd._FD_XMAX) set to 60. For the second set, our script finds the mean squared velocity at each energy in bins of 0.005 meV, on up to eight randomly shifted k-meshes.", "BoltzTraP2 interpolated the bands from 2,637 k-points that symmetry leaves distinct, and misses further points near the edges by about 1 meV. The crystal's lattice planes lie up to 10.1 Å apart, so each k-point near a band edge was put on a line of 16 across the zone, at right angles to those planes. As a check, the sums were repeated with lines of half as many, and with a Fourier series that is smoother from one line to the next, each time with other random shifts. That changes the given tables of Seebeck coefficients and conductivities by 2% or less, with a coefficient's size taken as at least 86 μV/K and at most 500.", "At 900 K and light doping, the undoped crystal's own electrons and holes shrink the second set's values. Those values then hang on the gap.", "The undoped values hang on the gap, and the coefficient above all on the assumption that electrons and holes have the same relaxation time. At 900 K they hold only for a perfect crystal, since a real one's defects can outnumber so few carriers. At 300 and 600 K so few carriers cross the gap that they aren't given.", "The remaining notes are on the crystal's structure and ground state.", "The crystal's relaxation moved far from the starting structure."]}, "run_times": {"this_property": ["r²SCAN single point, 2 runs (10 atoms): 8 s (36 k-points) and 16 s (144 k-points) on 4 vCPUs (AMD EPYC).", "r²SCAN single point with band energies (10 atoms, 36 k-points, bands at 99 k-points): 9 s on 16 vCPUs (AMD EPYC).", "r²SCAN single point with band energies, 2 runs (10 atoms, 36 k-points): 8 s (bands at 15 k-points) and 17 s (bands at 59 k-points) on 4 vCPUs (AMD EPYC).", "r²SCAN+SOC single point with band energies, 4 runs (10 atoms, 36 k-points): from 11 s (bands at 18 k-points) to 66 s (bands at 264 k-points) on 16 vCPUs (AMD EPYC), summing to 2.6 min.", "r²SCAN+SOC single point with band energies, 9 runs (10 atoms, 36 k-points, bands at 234 k-points): 48 s to 3.0 min each on 16 vCPUs (Intel Xeon), summing to 16 min.", "BoltzTraP2, band interpolation and Boltzmann transport (10 atoms, 12 bands, 2,637 irreducible k-points): 1.9 min on 16 vCPUs (AMD EPYC).", "BoltzTraP2, band interpolation and Boltzmann transport, 2 runs (10 atoms, 12 bands): 75 s (1,372 irreducible k-points) and 81 s (2,637 irreducible k-points) on 4 vCPUs (AMD EPYC).", "BoltzTraP2, band interpolation and search for valleys (10 atoms, 12 bands, 537 irreducible k-points): 18 s on 4 vCPUs (AMD EPYC).", "Together these used 5.8 vCPU-hours."]}}